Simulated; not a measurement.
{"formula": "La3Rh3Ga2", "space_group": "Cmcm", "property": "orbital make-up of the electronic states", "method": {"name": "r²SCAN, with Löwdin's projections of the states", "program": "our DFT code", "known_error": "In our tests on 61 crystals, our DFT code and VASP agreed within 0.05 eV on a centre and 1 point on a share nine times in ten, but another choice of orbitals often changes a share by 10 to 60% of itself, and typically moves a centre by 0.1 eV, or by 0.3 for an early metal's d and 0.7 for a metal's p."}, "notes": ["Our DFT code projects the states on free atoms' orbitals, made orthogonal by Löwdin's method, and our own script averages over energy, so counts and shares are approximate.", "A shell's centre is the mean energy of the middle 80% of its filled states, over all its element's atoms, and its marks are the means around their 10% and 90% points. Its count includes its share of the bonds, so a formally empty shell has one too.", "Energies are from the Fermi level, and states are counted down to −12 eV, or −17 for La 5d, Ga 4s and Ga 4p. A shell may have gaps between its marks, so its centre is a mean and needn't be a level. Weight in a distant band can pull a mark far out, and the centre too.", "Densities of states are of both spins, and are converged to about 5%, except beside narrow peaks and in dips. Those at the Fermi level are averaged over about 0.1 eV, so beside a steep edge they take in its tail.", "The rest of the states lies in shells that aren't named, such as most elements' outer s, or in no orbital, as between the atoms. Most metals' empty p shells aren't projected on, so their neighbours' counts and shares take in part of that weight.", "The d shell of La is wide enough to take in part of the neighbours' states, so its weight in the filled states and at the Fermi level can be too high.", "The f shell of La is empty in the free atom, so its count is mixed in from other states, and its weight in the filled states and at the Fermi level depends much on the projection."], "structure": {"cell": {"a": 4.077, "b": 12.298, "c": 14.167}, "sites": [["La", "4c", 0, 0.1541, 0.25], ["La", "8f", 0, 0.4208, 0.1106], ["Rh", "4c", 0, 0.8173, 0.25], ["Rh", "8f", 0, 0.1068, 0.0421], ["Ga", "8f", 0, 0.2773, 0.5785]], "relaxed_in": "r²SCAN", "starting_structure": "a calculated one from the Alexandria database"}, "values": {"filled_shells": {"La 5d": {"electrons_per_atom": 2.1, "centre_eV": -2.28, "lower_mark_eV": -5.0, "upper_mark_eV": -0.4}, "La 4f": {"electrons_per_atom": 0.2, "centre_eV": -1.86, "lower_mark_eV": -3.4, "upper_mark_eV": -0.3}, "Rh 4d": {"electrons_per_atom": 8.4, "centre_eV": -2.41, "lower_mark_eV": -3.5, "upper_mark_eV": -1.3}, "Ga 4s": {"electrons_per_atom": 1.1, "centre_eV": -6.67, "lower_mark_eV": -8.0, "upper_mark_eV": -2.6}, "Ga 4p": {"electrons_per_atom": 1.9, "centre_eV": -2.8, "lower_mark_eV": -5.2, "upper_mark_eV": -0.6}}, "states_at_the_fermi_level_per_eV_per_atom": 0.48, "mean_states_per_eV_per_atom_in_ranges_from_the_fermi_level": {"−1.5 to 0 eV": 0.58, "−0.3 to 0 eV": 0.55, "0 to 0.3 eV": 0.56, "0 to 1.5 eV": 0.78}, "shares_at_the_fermi_level_percent": {"La 5d": 41, "Rh 4d": 22, "Ga 4p": 15, "La 4f": 5, "Ga 4s": 2, "the rest": 14}, "states_at_the_fermi_level_per_eV_per_atom_of_its_element": {"La 5d": 0.52, "La 4f": 0.063, "Rh 4d": 0.28, "Ga 4s": 0.042, "Ga 4p": 0.28}}, "ground_state": {"method": "r²SCAN", "program": "our DFT code", "energy_above_hull_meV_per_atom": 44, "magnetic_order": "none"}, "notes_on_the_results": {"notes": ["Within 1.5 eV of the Fermi level the density of states, per eV and atom and averaged over about 0.1 eV, is highest (1.04) at +1.20 eV. Within 1.5 eV of the Fermi level it is lowest (0.48) at the Fermi level."]}, "run_times": {"this_property": ["Our DFT code, r²SCAN single point with density of states (16 atoms, 243 k-points, 1,445-point k-mesh for the density of states): 80 s on 16 vCPUs (AMD EPYC)."]}}